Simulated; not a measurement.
{"material": "Zr5RuSb3", "space_group": "P6_3/mcm (193)", "method": "Plane-wave PAW DFT in our DFT code, on a perfect, fully ordered crystal, which may really be disordered, or stable only at another pressure or temperature. The main method, r²SCAN, relaxed it at 0 K within its space group, and searched its primitive cell for a lower electronic or magnetic state. Its Fermi surface is in r²SCAN, PBEsol, LAK (the meta-GGA of Lebeda, Aschebrock and Kümmel), HSE06 and r²SCAN with spin–orbit coupling, all from that structure and any moments, with no further search. Spin–orbit coupling is left out unless it's named. The interpolated bands were cut into sheets at a row of energies, for a thermal mean at 295 K, and Chambers's formula was summed over the electrons' semiclassical orbits on them, without magnetic breakdown. Except in any section on phonons, the scattering isn't calculated. Every state is assumed to have either the same mean free path λ or the same relaxation time, whose size then cancels from the weak-field Hall coefficient. In r²SCAN, PBEsol, LAK, HSE06 and r²SCAN with spin–orbit coupling the sheets are the program's coarser ones, since the run with the usual ones failed. The Hall tensors for assumed scattering in r²SCAN, PBEsol, LAK, HSE06 and r²SCAN with spin–orbit coupling, at 295 K, and any bands' parts of them, come instead from further runs, in which our own code summed the weak-field limit of Chambers's formula over the sheets' triangles, with no orbits. Those sheets were cut at the usual accuracy.", "definitions": "The Hall tensor R is that of E = (R B) × J, and is negative for electrons. Its mean is a third of its trace. The Hall density is 1/|eR|, from that mean, and counts the carriers only for a single round pocket. ρλ is the resistivity times an equal path, and its mean is that of the mean conductivity. The Hall mobility is the size of the mean R over the mean resistivity, so in an anisotropic metal it mixes directions. It's left out where the anisotropy is extreme, or puts it above the mobility for every choice of axes. The ballistic conductance is per area of the named plane. x lies along a, y in the plane of a and b, and z at right angles to both.", "tests": "Our tests, as shares of a Hall tensor's largest component (or of 0.5e-10 m³/C, if that is more), for assumed scattering: in the main method, finer meshes and sheets moved about 4,000 metals' tensors at 0 K by a median 0.3%, about one in 100 by over 10%, and the worst by 56%. Our own sum over the triangles stands in for the orbits where the usual sheets failed, where ρλ differs over tenfold between directions, or where the tensors at 0 and 295 K lie very far apart. In PBEsol, VASP with BoltzTraP2 repeated 131 cells of up to 8 atoms within a median 2.5% for equal paths and 5% for equal times, though a tenth were over about 20% off, and the worst 73%. The finer settings moved the mean transverse magnetoresistance at 100 T nm by a median 0.3% of itself and up to 20%, where it's over 0.001%. HSE06's k-mesh is twice as coarse as the others', and neither it nor the phonons' meshes were tested.", "lab_check": "Our Hall coefficients missed their lab check, which was fixed beforehand for equal paths. In 15 nonmagnetic compounds at room temperature, two of them silicides and none an aluminide, the main method's differed from the measured ones by a median 59%, with one sign wrong, and 5 of 14 elements' signs were wrong too. For equal times the compounds' differed by 57%, with no sign wrong. With the phonons' own scattering they differed by 39%, with no sign wrong, in the 14 that gave a value. Most of the measurements are of films or were read off figures, and three doubtful ones were left out. Other studies of three of our worst misses, which we looked for only afterwards, differ from those used by up to tenfold and lie nearer to ours, so these figures may overstate our errors up to twofold.", "series": ["Crystals in P6_3/mcm with 6 Sb, 4+6 Zr and 2 X in the primitive cell: Hall coefficients"], "doubts": ["Some of these results are doubtful; see the notes after them."], "with_the_phonons'_scattering": "Its phonons weren't calculated, so its stability is unchecked too.", "Hall_coefficient_at_295_K_for_assumed_scattering_1e-10_m3_C": {"r²SCAN": {"equal_mean_free_paths": {"field along a": 3.11, "field along c": -3.69, "mean": 0.844}, "equal_relaxation_times": {"field along a": 4.92, "field along c": -13.6, "mean": -1.24}}, "PBEsol": {"equal_mean_free_paths": {"field along a": 2.17, "field along c": -2.05, "mean": 0.766}, "equal_relaxation_times": {"field along a": 3.75, "field along c": -10.2, "mean": -0.892}}, "LAK": {"equal_mean_free_paths": {"field along a": 3.87, "field along c": -3.29, "mean": 1.49}, "equal_relaxation_times": {"field along a": 6.11, "field along c": -12.4, "mean": -0.076}}, "HSE06": {"equal_mean_free_paths": {"field along a": 2.98, "field along c": -2.02, "mean": 1.31}, "equal_relaxation_times": {"field along a": 5.52, "field along c": -13.5, "mean": -0.806}}, "r²SCAN with spin–orbit coupling": {"equal_mean_free_paths": {"field along a": 2.83, "field along c": -4.82, "mean": 0.276}, "equal_relaxation_times": {"field along a": 5.16, "field along c": -14.8, "mean": -1.5}}}, "its_mean_for_equal_paths": {"sign": "All 5 methods with a value have it positive, though they share that assumption.", "range_across_methods_1e-10_m3_C": 1.21, "as_percent_of_their_mean_size": 130.0, "equal_times_give_the_opposite_sign_in": ["r²SCAN", "PBEsol", "LAK", "HSE06", "r²SCAN with spin–orbit coupling"]}, "by_band_in_r²SCAN_for_equal_paths": {"about": "The bands near the Fermi level, upwards in energy, but for those with next to no part. Two that a screw axis sticks together on a face of the zone count as one.", "bands": [{"percent_of_the_conductivity": 31.2, "part_of_the_mean_Hall_coefficient_1e-10_m3_C": 3.23}, {"percent_of_the_conductivity": 62.1, "part_of_the_mean_Hall_coefficient_1e-10_m3_C": -0.304}, {"percent_of_the_conductivity": 6.7, "part_of_the_mean_Hall_coefficient_1e-10_m3_C": -2.08}]}, "magnetoresistance": {"about": "The rise of the resistivity in a field, in % and to no finer than 0.001, for equal paths. It depends only on the field times the path. A mean is over fields and currents along x, y and z. These values have no lab check.", "transverse_mean": {"r²SCAN": {"100 T nm": 6.5, "1000 T nm": 120.0}, "PBEsol": {"100 T nm": 6.1, "1000 T nm": 110.0}, "LAK": {"100 T nm": 6.9, "1000 T nm": 120.0}, "HSE06": {"100 T nm": 6.0, "1000 T nm": 110.0}, "r²SCAN with spin–orbit coupling": {"100 T nm": 6.1, "1000 T nm": 120.0}}, "longitudinal_mean": {"r²SCAN": {"100 T nm": 4.0, "1000 T nm": 44.0}, "PBEsol": {"100 T nm": 3.6, "1000 T nm": 40.0}, "LAK": {"100 T nm": 4.2, "1000 T nm": 45.0}, "HSE06": {"100 T nm": 3.7, "1000 T nm": 42.0}, "r²SCAN with spin–orbit coupling": {"100 T nm": 3.5, "1000 T nm": 40.0}}, "in_r²SCAN_at_100_T_nm": {"field along x": {"current along x": 5.2, "current along y": 11.0, "current along z": 3.9}, "field along y": {"current along x": 11.0, "current along y": 5.3, "current along z": 4.0}, "field along z": {"current along x": 4.9, "current along y": 4.9, "current along z": 1.6}}}, "Fermi_surface": {"r²SCAN": {"rho_lambda_1e-16_ohm_m2": {"along a": 26.3, "along c": 13.7, "mean": 20.1}, "mean_speed_1e5_m_s": 2.61, "ballistic_conductance_1e15_S_m2": {"(0001)": 0.468, "(10-10)": 0.31, "(11-20)": 0.312, "(10-11)": 0.422}}, "PBEsol": {"rho_lambda_1e-16_ohm_m2": {"along a": 26.0, "along c": 13.4, "mean": 19.8}, "mean_speed_1e5_m_s": 2.5, "ballistic_conductance_1e15_S_m2": {"(0001)": 0.478, "(10-10)": 0.313, "(11-20)": 0.316, "(10-11)": 0.433}}, "LAK": {"rho_lambda_1e-16_ohm_m2": {"along a": 25.8, "along c": 14.4, "mean": 20.4}, "mean_speed_1e5_m_s": 2.57, "ballistic_conductance_1e15_S_m2": {"(0001)": 0.454, "(10-10)": 0.313, "(11-20)": 0.315, "(10-11)": 0.41}}, "HSE06": {"rho_lambda_1e-16_ohm_m2": {"along a": 27.1, "along c": 15.2, "mean": 21.5}, "mean_speed_1e5_m_s": 3.0, "ballistic_conductance_1e15_S_m2": {"(0001)": 0.429, "(10-10)": 0.298, "(11-20)": 0.298, "(10-11)": 0.391}}, "r²SCAN with spin–orbit coupling": {"rho_lambda_1e-16_ohm_m2": {"along a": 27.7, "along c": 14.1, "mean": 21.0}, "mean_speed_1e5_m_s": 2.53, "ballistic_conductance_1e15_S_m2": {"(0001)": 0.451, "(10-10)": 0.295, "(11-20)": 0.297, "(10-11)": 0.408}}}, "at_0_K": {"Hall_coefficient_1e-10_m3_C": {"r²SCAN": {"equal_mean_free_paths": {"field along a": 2.59, "field along c": -1.66, "mean": 1.17}, "equal_relaxation_times": {"field along a": 4.99, "field along c": -12.6, "mean": -0.86}}}, "largest_change_of_a_component_with_finer_meshes_and_sheets_in_r²SCAN": {"equal_mean_free_paths": {"1e-10_m3_C": 0.022, "percent_of_the_largest_component": 0.9}, "equal_relaxation_times": {"1e-10_m3_C": 0.1, "percent_of_the_largest_component": 0.8}}}, "copper_calculated_likewise": {"Hall_coefficient_at_295_K_1e-10_m3_C": {"with_the_phonons'_scattering": {"r²SCAN": -0.399, "PBEsol": -0.389, "RPBE": -0.477}, "equal_mean_free_paths": {"r²SCAN": -0.357, "PBEsol": -0.358, "LAK": -0.35, "HSE06": -0.375}, "equal_relaxation_times": {"r²SCAN": -0.452, "PBEsol": -0.453, "LAK": -0.444, "HSE06": -0.472}}, "transverse_magnetoresistance_at_100_T_nm_percent": {"r²SCAN": 0.027, "PBEsol": 0.027, "LAK": 0.027, "HSE06": 0.028}}, "structure_in_r²SCAN": {"conventional_cell": {"lengths_A": [8.6916, 8.6916, 5.8688], "angles_deg": [90.0, 90.0, 120.0]}, "primitive_vectors_A": [[8.6916, 0.0, 0.0], [-4.3458, 7.5271, 0.0], [0.0, 0.0, 5.8688]], "fractional_sites": [["Zr", 0.3333, 0.6667, 0.0], ["Zr", 0.6667, 0.3333, 0.5], ["Zr", 0.6667, 0.3333, 0.0], ["Zr", 0.3333, 0.6667, 0.5], ["Zr", 0.2547, 0.0, 0.25], ["Zr", 0.0, 0.2547, 0.25], ["Zr", 0.7453, 0.7453, 0.25], ["Zr", 0.7453, 0.0, 0.75], ["Zr", 0.0, 0.7453, 0.75], ["Zr", 0.2547, 0.2547, 0.75], ["Ru", 0.0, 0.0, 0.0], ["Ru", 0.0, 0.0, 0.5], ["Sb", 0.6059, 0.0, 0.25], ["Sb", 0.0, 0.6059, 0.25], ["Sb", 0.3941, 0.3941, 0.25], ["Sb", 0.3941, 0.0, 0.75], ["Sb", 0.0, 0.3941, 0.75], ["Sb", 0.6059, 0.6059, 0.75]]}, "notes_on_the_results": {"doubts": ["In HSE06 the program warned of a possible lower state, with a gap or unpaired spins, though true metals can get that warning too. None was searched for.", "The mean Hall coefficient's sign depends on the scattering: r²SCAN's for equal paths is the opposite of that for equal times, and so may be wrong.", "In r²SCAN its bands' parts of the mean Hall coefficient for equal paths nearly cancel, so unequal scattering could change even its sign.", "In r²SCAN, PBEsol and HSE06 the Hall tensor's terms change sharply with energy, which our row of energies may not resolve, so at 295 K it may be 10% off or more."]}, "run_times": ["r²SCAN relaxation of the crystal, with a search for lower electronic states, in our DFT code (18 atoms): 361 s on 32 vCPUs (Intel Xeon).", "r²SCAN Fermi sheets at 295 K, with their orbits in a magnetic field, in our DFT code, in which at least one calculation stopped for want of memory: 87 s on 16 vCPUs (Intel Xeon).", "r²SCAN Fermi sheets at 295 K, with their orbits in a magnetic field, in our DFT code (18 atoms): 135 s on 16 vCPUs (AMD EPYC).", "r²SCAN Fermi sheets at 0 K, with their orbits in a magnetic field, in our DFT code, 2 runs (18 atoms): 63 to 312 s each on 16 vCPUs (Intel Xeon).", "PBEsol Fermi sheets at 295 K, with their orbits in a magnetic field, in our DFT code, in which at least one calculation stopped for want of memory: 78 s on 16 vCPUs (AMD EPYC).", "PBEsol Fermi sheets at 295 K, with their orbits in a magnetic field, in our DFT code (18 atoms): 110 s on 16 vCPUs (AMD EPYC).", "LAK Fermi sheets at 295 K, with their orbits in a magnetic field, in our DFT code, in which at least one calculation stopped for want of memory: 102 s on 16 vCPUs (AMD EPYC).", "LAK Fermi sheets at 295 K, with their orbits in a magnetic field, in our DFT code (18 atoms): 135 s on 16 vCPUs (Intel Xeon).", "HSE06 Fermi sheets at 295 K, with their orbits in a magnetic field, in our DFT code, in which at least one calculation stopped for want of memory: 360 s on 16 vCPUs (Intel Xeon).", "HSE06 Fermi sheets at 295 K, with their orbits in a magnetic field, in our DFT code (18 atoms): 138 s on 16 vCPUs (AMD EPYC).", "r²SCAN with spin–orbit coupling Fermi sheets at 295 K, with their orbits in a magnetic field, in our DFT code, in which at least one calculation stopped for want of memory: 297 s on 16 vCPUs (AMD EPYC).", "r²SCAN with spin–orbit coupling Fermi sheets at 295 K, with their orbits in a magnetic field, in our DFT code (18 atoms): 187 s on 16 vCPUs (AMD EPYC).", "r²SCAN Fermi sheets at 295 K, for the sum over their triangles, in our DFT code (18 atoms): 614 s on 16 vCPUs (AMD EPYC).", "PBEsol Fermi sheets at 295 K, for the sum over their triangles, in our DFT code (18 atoms): 1,311 s on 16 vCPUs (Intel Xeon).", "LAK Fermi sheets at 295 K, for the sum over their triangles, in our DFT code (18 atoms): 571 s on 16 vCPUs (AMD EPYC).", "HSE06 Fermi sheets at 295 K, for the sum over their triangles, in our DFT code (18 atoms): 2,415 s on 16 vCPUs (Intel Xeon).", "r²SCAN with spin–orbit coupling Fermi sheets at 295 K, for the sum over their triangles, in our DFT code, in which at least one calculation stopped for want of memory: 180 s on 16 vCPUs (AMD EPYC).", "r²SCAN with spin–orbit coupling Fermi sheets at 295 K, for the sum over their triangles, in our DFT code, in which at least one calculation stopped for want of memory: 162 s on 32 vCPUs (Intel Xeon).", "r²SCAN with spin–orbit coupling Fermi sheets at 295 K, for the sum over their triangles, in our DFT code (18 atoms): 2,537 s on 32 vCPUs (Intel Xeon)."]}